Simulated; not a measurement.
{"formula": "YSnF7", "space_group": "P2_1/c", "property": "elastic stiffness", "method": {"name": "r²SCAN, from the stresses under strains of about 1% with the atoms relaxed, at 0 K", "program": "dft", "known_error": "In our tests of r²SCAN on semiconductors and insulators without moments, the bulk modulus was typically 6% from the measured one (167 crystals), and the shear modulus 4%, mostly too high (57)."}, "notes": ["The constants are the independent ones, in Voigt's notation, with x along a and y in the plane of a and b.", "The first three moduli are a polycrystal's, as Hill's means of Reuss's and Voigt's bounds, and they give the sound speeds and the Debye temperature. The hydrostatic bulk modulus is a single crystal's, in the limit of zero pressure. The minimum conductivity is Cahill's estimate of what vibrations alone would carry in the same solid fully disordered, at high temperature, and isn't the crystal's.", "An elastically stable crystal can still have unstable vibrations.", "The values leave out spin–orbit coupling.", "The remaining notes are on the crystal's structure and ground state.", "The gap of a halide in r²SCAN is typically 25 to 35% too narrow, by our tests."], "caution": "Some of these results are doubtful; see the notes after them.", "structure": {"cell": {"a": 8.868, "b": 5.563, "c": 11.966, "beta": 117.62}, "sites": [["Y", "4e", 0.1866, 0.2416, 0.2654], ["Sn", "4e", 0.2719, 0.7433, 0.0431], ["F", "4e", 0.0226, 0.7415, 0.9462], ["F", "4e", 0.0327, 0.5864, 0.7332], ["F", "4e", 0.2558, 0.5448, 0.1741], ["F", "4e", 0.2723, 0.0252, 0.1426], ["F", "4e", 0.2782, 0.055, 0.4553], ["F", "4e", 0.2908, 0.5492, 0.4171], ["F", "4e", 0.479, 0.2268, 0.3605]], "relaxed_in": "r²SCAN", "starting_structure": "a calculated one from the Materials Project"}, "values": {"bulk_modulus_GPa": 53.2, "shear_modulus_GPa": 36.5, "young_modulus_GPa": 89.1, "poisson_ratio": 0.22, "elastically_stable": true, "elastic_constants_GPa": {"C11": 98.7, "C12": 24.1, "C13": 42.5, "C22": 71.8, "C23": 42.4, "C33": 108, "C44": 63.2, "C55": 50.3, "C66": 41.9, "C15": 20.5, "C25": -19.4, "C35": -0.5, "C46": -21.9}, "density_g_per_cm3": 4.33, "hydrostatic_bulk_modulus_GPa": 51.3, "bulk_modulus_bounds_GPa": [51.3, 55.2], "shear_modulus_bounds_GPa": [30.6, 42.4], "universal_anisotropy_index": 2.0, "bulk_over_shear_modulus": 1.46, "young_moduli_along_x_y_z_GPa": [68.6, 44.6, 74.1], "linear_compressibilities_along_x_y_z_per_TPa": [5.97, 10.8, 2.66], "longitudinal_sound_speed_km_per_s": 4.85, "transverse_sound_speed_km_per_s": 2.9, "mean_sound_speed_km_per_s": 3.21, "debye_temperature_K": 392, "minimum_lattice_thermal_conductivity_W_per_m_K": 1.0}, "ground_state": {"method": "r²SCAN", "program": "dft", "energy_above_hull_meV_per_atom": 0, "magnetic_order": "none"}, "notes_on_the_results": {"notes": ["The crystal is so anisotropic that its polycrystal's shear modulus, and what follows from that, is only a rough guide."]}, "run_times": {"this_property": ["r²SCAN relaxation in a fixed cell for the elastic constants, 9 runs (36 atoms, 36 k-points): from 19 s (3 steps) to 41 s (5 steps) on 16 vCPUs (AMD EPYC), summing to 4.7 min."]}}